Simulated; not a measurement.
{"formula": "Yb3CoSn6", "space_group": "Cmcm", "property": "Mössbauer parameters", "of": {"nucleus": "119Sn"}, "method": {"name": "r²SCAN", "program": "dft", "known_error": "In our tests its isomer shifts missed 27 measured ones by 0.12 mm/s on average, and its splittings were typically a quarter off, and too large for tin(II)."}, "notes": ["The parameters are for atoms at rest. Velocities are for the γ ray of 23.87 keV. The splitting has the sign of eQVzz, for the excited level's tabulated quadrupole moment Q of −132 mb (Stone, IAEA, INDC(NDS)-0833, 2021). A site's number counts its element's sites in the structure's order.", "The isomer shift is against CaSnO₃ or SnO₂, from the density at the nucleus by a straight line that is fitted to the measured shifts of 27 sites. How well it ranks similar crystals hasn't been tested.", "Spin–orbit coupling is left out, which can move the gradients at and beside Yb and Sn. In our tests it moved some heavy elements' by next to nothing, and Bi's in Bi₂Se₃ by over half.", "Where the asymmetry is near 1, the signs and Vzz's axis say little.", "The remaining notes are on the crystal's structure and ground state.", "r²SCAN binds trivalent Yb too weakly, by about 0.6 eV for each Yb atom beyond its usual error, and divalent YbCl₂ by 0.4, in our tests against measurement. It also puts Yb's filled 4f levels too high, which narrows the gap of a compound of divalent Yb or closes it."], "caution": "The crystal's structure or ground state is in some doubt; see the notes after the results.", "structure": {"cell": {"a": 4.621, "b": 16.002, "c": 13.116}, "sites": [["Yb", "4c", 0, 0.0963, 0.25], ["Yb", "8f", 0, 0.0994, 0.595], ["Co", "4c", 0, 0.2941, 0.25], ["Sn", "4c", 0, 0.4512, 0.25], ["Sn", "4c", 0, 0.7309, 0.25], ["Sn", "8f", 0, 0.2444, 0.071], ["Sn", "8f", 0, 0.4301, 0.5773]], "relaxed_in": "r²SCAN", "starting_structure": "a calculated one from the Materials Project"}, "values": {"sites": {"Sn1": {"isomer_shift_mm_per_s": 1.9, "quadrupole_splitting_mm_per_s": -1.42, "Vzz_1e21_V_per_m2": 15.9, "asymmetry": 0.68, "Vzz_axis": "along c"}, "Sn2": {"isomer_shift_mm_per_s": 2.05, "quadrupole_splitting_mm_per_s": -2.43, "Vzz_1e21_V_per_m2": 28.9, "asymmetry": 0.31, "Vzz_axis": "along c"}, "Sn3": {"isomer_shift_mm_per_s": 2.2, "quadrupole_splitting_mm_per_s": 2.02, "Vzz_1e21_V_per_m2": -24.3, "asymmetry": 0.18, "Vzz_axis": "towards a neighbouring Co"}, "Sn4": {"isomer_shift_mm_per_s": 2.16, "quadrupole_splitting_mm_per_s": -1.4, "Vzz_1e21_V_per_m2": 14.9, "asymmetry": 0.94, "Vzz_axis": "at 55° to its shortest bond (to Sn)"}}, "mean_isomer_shift_mm_per_s": 2.11}, "ground_state": {"method": "r²SCAN", "program": "dft", "energy_above_hull_meV_per_atom": 0, "magnetic_order": "none"}, "notes_on_the_results": {"notes": ["By Löwdin's projections, Sn1's valence shell holds 1.22 s and 2.82 p electrons, of which the p orbital along the axis of Vzz holds 0.81 electrons, and the two across it 1.01 each on average; Sn2's valence shell holds 1.34 s and 2.64 p electrons, of which the p orbital along the axis of Vzz holds 0.68 electrons, and the two across it 0.98 each on average; Sn3's valence shell holds 1.36 s and 2.58 p electrons, of which the p orbital along the axis of Vzz holds 1.01 electrons, and the two across it 0.79 each on average. These counts move charge from anions to cations, so they compare only between sites with like neighbours, and to about 0.03 electron. In our tests such counts followed large changes of a gradient, but not always those of about 10%. In a few test crystals an s electron was worth about +3.6 mm/s of shift, and a p electron −0.4.", "The remaining notes are on the crystal's structure and ground state.", "Spin–orbit coupling takes the ground state's density of states at the Fermi level from 0.55 to 1.68 per eV per atom. So large a change may come from a sharp peak, and is then unreliable."]}, "run_times": {"this_property": ["r²SCAN single point with electric field gradients, 2 runs (20 atoms): 64 s (180 k-points) and 81 s (432 k-points) on 16 vCPUs (AMD EPYC).", "r²SCAN single point (20 atoms, 180 k-points): 75 s on 16 vCPUs (AMD EPYC).", "Together these used 59 vCPU-minutes."]}}